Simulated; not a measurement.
{"formula": "FeH2I5", "space_group": "P2_1/m", "property": "altermagnetism and spin splitting", "method": {"name": "r²SCAN+U+rVV10 (U = 2.5 eV on Fe)", "program": "dft", "known_error": "Its classing of a given order agreed with a second analysis for all 137 antiferromagnets in our tests, so it is as sure as the calculated order and structure."}, "notes": ["The values leave out spin–orbit coupling.", "The remaining notes are on the crystal's structure and ground state.", "In our tests on five chlorides and bromides, the gap in r²SCAN with a U was up to 1.5 eV too narrow.", "With spin–orbit coupling a gap in r²SCAN+U+rVV10 is usually too narrow, so it needn't be nearer the real one than the gap without.", "r²SCAN+U+rVV10 can choose the wrong magnetic order, or give one to a crystal that really has none."], "caution": "The crystal's structure or ground state is in some doubt; see the notes after the results.", "values": {"is_altermagnet": false, "largest_spin_moment_within_a_sphere_μB": 3.78}, "structure": {"cell": {"a": 4.167, "b": 19.706, "c": 7.125, "beta": 103.51}, "sites": [["Fe", "2e", 0.1548, 0.25, 0.3941], ["H", "4f", 0.3882, 0.5539, 0.0956], ["I", "2e", 0.7504, 0.25, 0.6337], ["I", "4f", 0.0816, 0.1457, 0.1908], ["I", "4f", 0.2953, 0.052, 0.722]], "relaxed_in": "r²SCAN+U+rVV10 (U = 2.5 eV on Fe)", "starting_structure": "a calculated one from the Alexandria database"}, "ground_state": {"method": "r²SCAN+U+rVV10", "program": "dft", "energy_above_hull_meV_per_atom": 94, "magnetic_order": "antiferromagnetic"}, "notes_on_the_results": {"notes": ["In the calculated order, spins are opposed in all of the Fe–Fe pairs at 4.17 Å. The real crystal's pattern can be another.", "It isn't an altermagnet, since a translation takes one spin's atoms to the other's, which makes the two spins' bands the same at every k-point. None of the orders that were searched is one.", "The remaining notes are on the crystal's structure and ground state.", "The crystal's relaxation began in space group Cmcm with 16 atoms in the primitive cell, and didn't keep that symmetry.", "The ground state's band edges weren't searched for again with spin–orbit coupling, so its gap with that may be too wide."]}}